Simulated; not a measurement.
{"formula": "Ni3Sn4", "space_group": "C2/m", "property": "dilute substitutional solute", "of": {"solute": "Ge"}, "method": {"name": "r²SCAN supercell, relaxed in a fixed cell and corrected for its strain", "program": "dft", "known_error": "In pure non-magnetic metals, plain r²SCAN missed 22 measured heats of solution by 0.13 eV on average and up to 0.5, 32 changes of volume by 0.6 Å³ and up to 3.8, with transition metals' the worst, and 18 bindings with a vacancy by 0.07 eV and up to 0.2, and all three heats at saturation were 0.3 to 0.7 eV too high; no compound was checked."}, "notes": ["One atom of Ge took the place of one of Sn or Ni in a supercell of 56 atoms that repeats every 9.6 Å, and the atoms were relaxed in the fixed cell. Each of four unlike sites was calculated.", "No site between the atoms was calculated. Each relaxation kept its starting symmetry, so a lower form with less would have been missed. Zero-point motion and the entropy of vibrations are left out.", "An element's sites are numbered in the order in which the structure lists them.", "The values leave out spin–orbit coupling.", "The remaining notes are on the crystal's structure and ground state.", "r²SCAN puts grey tin, the reference for Sn, about 0.1 eV per atom too far below white tin, the metal (against the real difference in Mehl et al., arXiv:2010.07168). So a metal's formation energy can be about 0.1 eV too high for each Sn atom, as our fit to measured intermetallics also finds, with a wide scatter. That changes its energy above the hull only where elemental Sn is a competing phase."], "values": {"replaces": "Sn", "site": ["Sn", "4i", 0.1722, 0, 0.8126], "heat_of_solution_from_its_element_eV": 0.18, "chemical_potential_of_the_replaced_atom_for_that_heat_from_its_element_eV": 0.0, "heat_of_solution_at_saturation_eV": 0.29, "change_of_volume_Å3_per_solute_atom": -6.0}, "structure": {"cell": {"a": 12.181, "b": 4.06, "c": 5.2, "beta": 105.09}, "sites": [["Ni", "2a", 0, 0, 0], ["Ni", "4i", 0.2154, 0, 0.3362], ["Sn", "4i", 0.1722, 0, 0.8126], ["Sn", "4i", 0.4274, 0, 0.6864]], "relaxed_in": "r²SCAN", "starting_structure": "a measured one from the Crystallography Open Database"}, "ground_state": {"method": "r²SCAN", "program": "dft", "energy_above_hull_meV_per_atom": 7, "magnetic_order": "none"}, "notes_on_the_results": {"notes": ["Its heat of solution on Sn1 is 0.18 eV, counted from Ge (space group Fd-3m). That is for the growth of the host that favours the solute most, with a chemical potential, counted from the element at 0 K, of 0.00 eV for Sn, in equilibrium with solid NiSn. It would be 0.20 eV on Sn2, 1.11 eV on Ni1 and 1.14 eV on Ni2, in the growth that favours each. At saturation the heat on Sn1 is 0.29 eV, with chemical potentials, counted from the elements at 0 K, of −0.11 eV for Ge and 0.00 eV for Sn, in equilibrium with elemental Sn and solid NiGe from the Materials Project. The higher that is, the less dissolves.", "Relaxing moves the nearest atoms: 5 Ni by 0.09 Å inwards on average. By the cell's stress and the host's bulk modulus, each atom of Ge would shrink the crystal by 6.0 Å³, or 34% of a mean atom's volume. No moment was put on the solute."]}, "run_times": {"this_property": ["Choice of a supercell: 3 s on 16 vCPUs (AMD EPYC).", "r²SCAN single point, 11 runs: from 24 s (7 atoms, 1,440 k-points) to 7.2 min (56 atoms, 180 k-points) on 16 vCPUs, summing to 25 min.", "r²SCAN relaxation in a fixed cell, 8 runs (56 atoms, 18 k-points): from 39 s (4 steps) to 84 s (5 steps) on 16 vCPUs (AMD EPYC), summing to 8.3 min.", "Together these used 9.0 vCPU-hours.", "Its runs, timed or not, include those on the perfect crystal, but not any shared ones behind its elements' energies and its competing phases."]}}